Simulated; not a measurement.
{"material": "NbRh₃ on c-BN(110)", "family": "contacts to nitride semiconductors", "design": {"semiconductor": "c-BN", "face": "(110)", "contact": "NbRh3"}, "name": "NbRh₃ on c-BN(110)", "semiconductor": "c-BN", "semiconductor_face": "(110)", "contact": "NbRh3", "contact_structure": "relaxed from COD 1539040", "contact_space_group": "Pm-3m", "spin": "none, so any magnetic order is left out", "terminating_element": null, "segregated_element": null, "method": "Periodic cells of alternating semiconductor and contact, each with two interfaces and its own orientation of the contact, which takes the strain. The learned potential PET-MAD chose each cell's endings and arrangement. Our DFT code then relaxed all but the semiconductor's middle in r²SCAN (PAW, 480 eV). A barrier joins r²SCAN's Fermi level to the bulk's HSE06 band edges through the electrostatic potential in that middle, with spin–orbit coupling in the valence edge. It and the interface energy are means of the cell's two interfaces. The interface energy is against the bulk semiconductor and the strained contact, whose strain energy is the learned potential's, at the chemical potentials given, which are in the middle of any range that is left free, and against the pure element for any added atoms. That with no reservoir has each cell at the potentials that favour it least, of those that the two crystals allow. A relaxation has settled once its forces are under 0.12 eV/Å and the next step promises under 0.03 eV, or once they are under 0.35 eV/Å and two steps have gained under 0.03 eV.", "check_against_measurements": {"summary": "This method failed its comparison with measurements on such contacts. Against published electron barriers of 13 contacts on GaN and AlN, it was 1.16 eV off (root mean square), though studies of n-type and p-type layers differ by more than that among themselves. Within one study, the difference between two contacts was 1.00 eV off, which is worse than the 0.42 eV of predicting none. AlGaN₂, BN, most compounds and interface energies are unchecked. That comparison came before the search was made to favour stoichiometric faces, and a rerun of most of its cases was still worse than predicting none. The calculated gaps of GaN and AlN are 3.15 and 5.61 eV, against a measured 3.43 (Liu et al., MRS Proceedings) and 6.02 (Physical Review B 82, 075208, 2010). So these values are this method's, and aren't known to be a real contact's.", "properties": {}}, "notes": ["every interface is clean and at 0 K; the search lets the outer 3 to 4 Å of each crystal mix, which for a reactive metal can take up most or all of the contact, as that may be only 11 Å thick", "the search is short and can miss the lowest arrangement, and the barriers have no image lowering or band bending", "the k-mesh is shifted to leave out the zone's centre, so states at a band's very edge aren't sampled; a negative barrier means that the Fermi level lies in the band, and its size is rough", "VASP supplied the band edges' small steps from the k-mesh to the true extrema, and the spin–orbit shift", "in choosing the cells, any more or less N than a stoichiometric face has was priced at whichever end of the semiconductor's range of chemical potentials favours it least"], "electron_barrier_eV": 3.07, "hole_barrier_eV": 2.71, "hse06_band_gap_eV": 5.78, "interface_energy_J_per_m2": 3.81, "interface_energy_with_no_reservoir_J_per_m2": 4.25, "values_are": "means over the cells", "cells_without_a_result": 0, "barrier_standard_error_eV": 0.2, "barrier_standard_error_is": "from these cells' scatter", "chemical_potentials_against_the_elements_eV": {"B": -1.32, "N": -1.32, "Nb": -1.15, "Rh": -0.38}, "cells": [{"contact_face": "(100)", "contact_strains_percent": [-0.9, -6.5], "area_angstrom2": 55.4, "formula": "B96N96Nb16Rh40", "electron_barrier_eV": 3.28, "hole_barrier_eV": 2.51, "interface_energy_J_per_m2": 3.9, "k_mesh": [4, 4, 1], "largest_force_eV_per_angstrom": 0.231, "relaxation_settled": true, "thickest_mixed_layer_angstrom": 0.0, "contact_atoms": 56, "contact_atoms_over_3.6_angstrom_from_the_semiconductors": 40, "structure_from_the_learned_potential": {"lattice_angstrom": [[0.0, 7.227, 0.0], [-7.665, 0.0, 0.0], [-0.007, -1.799, 35.296]], "species": ["Rh", "Rh", "Rh", "Rh", "Rh", "Rh", "Rh", "Rh", "Rh", "Rh", "Rh", "Rh", "Nb", "Nb", "Nb", "Nb", "B", "B", "B", "B", "N", "N", "N", "N", "N", "N", "B", "B", "N", "N", "N", "N", "B", "B", "B", "B", "B", "B", "N", "N", "N", "B", "N", "B", "B", "B", "N", "N", "N", "N", "B", "B", "B", "B", "N", "N", "N", "N", "B", "B", "B", "B", "N", "N", "B", "B", "B", "B", "N", "N", "N", "N", "B", "N", "B", "N", "N", "N", "N", "N", "N", "N", "B", "B", "B", "B", "B", "B", "N", "N", "N", "N", "N", "N", "B", "B", "B", "B", "B", "B", "N", "N", "N", "N", "N", "N", "B", "B", "B", "B", "B", "B", "N", "N", "N", "N", "N", "N", "B", "B", "B", "B", "B", "B", "N", "N", "N", "N", "N", "N", "B", "B", "B", "B", "B", "B", "N", "N", "N", "N", "N", "N", "B", "B", "B", "B", "B", "B", "N", "N", "B", "B", "N", "N", "N", "N", "B", "B", "B", "B", "N", "N", "B", "B", "N", "B", "B", "N", "N", "N", "B", "B", "B", "B", "N", "N", "N", "N", "B", "B", "B", "B", "N", "N", "N", "N", "B", "B", "B", "B", "B", "B", "N", "N", "N", "N", "B", "B", "N", "N", "N", "N", "N", "N", "B", "B", "B", "B", "Nb", "Nb", "Nb", "Nb", "Rh", "Rh", "Rh", "Rh", "Rh", "Rh", "Rh", "Rh", "Rh", "Rh", "Rh", "Rh", "Rh", "Rh", "Rh", "Rh", "Nb", "Nb", "Nb", "Nb", "Rh", "Rh", "Rh", "Rh", "Rh", "Rh", "Rh", "Rh", "Rh", "Rh", "Rh", "Rh", "Nb", "Nb", "Nb", "Nb"], "cartesian_positions_angstrom": [[-0.641, 3.015, -13.667], [-4.468, 6.624, -13.666], [-4.466, 3.014, -13.658], [-0.637, 6.626, -13.657], [-2.552, 4.828, -13.661], [-2.552, 1.213, -13.659], [-6.385, 1.219, -13.57], [-6.386, 4.83, -13.566], [-0.69, 1.212, -11.73], [-4.42, 1.196, -11.731], [-0.667, 4.809, -11.72], [-4.443, 4.823, -11.721], [-2.546, 6.614, -11.634], [-2.562, 3.033, -11.629], [-6.372, 3.03, -11.432], [-6.391, 6.715, -11.425], [-1.236, 5.486, -9.57], [-3.875, 5.489, -9.571], [-1.24, 1.881, -9.572], [-3.876, 1.875, -9.572], [-2.56, 2.693, -9.554], [-2.554, 6.298, -9.554], [-5.167, 6.296, -9.515], [-7.608, 6.29, -9.512], [-7.607, 2.676, -9.514], [-5.171, 2.676, -9.511], [-6.384, 5.485, -9.361], [-6.389, 1.864, -9.355], [-3.842, 0.892, -8.337], [-1.272, 0.895, -8.336], [-3.842, 4.503, -8.337], [-1.272, 4.5, -8.337], [-2.555, 0.007, -8.32], [-2.556, 3.619, -8.318], [-0.004, -0.004, -8.275], [-5.115, 0.001, -8.279], [-5.109, 3.609, -8.284], [-7.665, 3.608, -8.281], [-6.387, 4.478, -8.265], [-6.395, 0.868, -8.252], [-2.554, 2.702, -7.033], [-1.276, 1.804, -7.02], [-2.55, 6.321, -7.027], [-3.825, 5.416, -7.021], [-3.824, 1.799, -7.019], [-1.276, 5.413, -7.021], [-5.099, 2.699, -7.01], [0.002, 6.31, -7.003], [-5.102, 6.315, -7.005], [0.002, 2.698, -7.005], [-6.38, 5.414, -6.976], [-6.38, 1.802, -6.967], [-2.551, -0.003, -5.737], [-2.552, 3.607, -5.745], [-1.277, 0.899, -5.753], [-1.278, 4.511, -5.75], [-3.826, 4.513, -5.751], [-3.828, 0.898, -5.75], [-5.1, 3.61, -5.734], [-5.098, -0.006, -5.727], [-0.0, -0.002, -5.729], [-7.665, 3.611, -5.729], [-6.383, 4.512, -5.727], [-6.38, 0.892, -5.727], [-1.284, 5.418, -4.461], [-1.276, 1.805, -4.464], [-3.827, 1.806, -4.463], [-3.831, 5.416, -4.461], [-2.56, 6.32, -4.47], [-0.005, 6.321, -4.465], [-5.108, 6.321, -4.462], [-2.552, 2.71, -4.469], [-6.387, 5.42, -4.45], [0.002, 2.708, -4.465], [-6.382, 1.805, -4.454], [-5.105, 2.711, -4.468], [-1.278, 4.517, -3.194], [-1.278, 0.903, -3.194], [-6.387, 4.517, -3.194], [-6.387, 0.903, -3.194], [-3.832, 4.517, -3.194], [-3.832, 0.903, -3.194], [0.0, 0.0, -3.194], [0.0, 3.613, -3.194], [-5.11, 0.0, -3.194], [-5.11, 3.613, -3.194], [-2.555, 0.0, -3.194], [-2.555, 3.613, -3.194], [0.0, 6.323, -1.916], [0.0, 2.71, -1.916], [-5.11, 6.323, -1.916], [-5.11, 2.71, -1.916], [-2.555, 6.323, -1.916], [-2.555, 2.71, -1.916], [-6.387, 1.807, -1.916], [-6.387, 5.42, -1.916], [-3.832, 1.807, -1.916], [-3.832, 5.42, -1.916], [-1.278, 1.807, -1.916], [-1.278, 5.42, -1.916], [-6.387, 0.903, -0.639], [-6.387, 4.517, -0.639], [-3.832, 0.903, -0.639], [-3.832, 4.517, -0.639], [-1.278, 0.903, -0.639], [-1.278, 4.517, -0.639], [-5.11, 3.613, -0.639], [-5.11, 7.227, -0.639], [-2.555, 3.613, -0.639], [-2.555, 7.227, -0.639], [0.0, 3.613, -0.639], [0.0, 7.227, -0.639], [-5.11, 2.71, 0.639], [-5.11, 6.323, 0.639], [-2.555, 2.71, 0.639], [-2.555, 6.323, 0.639], [-7.665, 2.71, 0.639], [-7.665, 6.323, 0.639], [-3.832, 5.42, 0.639], [-3.832, 1.807, 0.639], [-1.278, 5.42, 0.639], [-1.278, 1.807, 0.639], [-6.387, 5.42, 0.639], [-6.387, 1.807, 0.639], [-3.832, 4.517, 1.916], [-3.832, 0.903, 1.916], [-1.278, 4.517, 1.916], [-1.278, 0.903, 1.916], [-6.387, 4.517, 1.916], [-6.387, 0.903, 1.916], [-2.555, 0.0, 1.916], [-2.555, 3.613, 1.916], [0.0, 0.0, 1.916], [0.0, 3.613, 1.916], [-5.11, 0.0, 1.916], [-5.11, 3.613, 1.916], [-2.555, 6.323, 3.194], [-2.555, 2.71, 3.194], [0.0, 6.323, 3.194], [0.0, 2.71, 3.194], [-5.11, 6.323, 3.194], [-5.11, 2.71, 3.194], [-1.278, 1.807, 3.194], [-1.278, 5.42, 3.194], [-6.387, 1.807, 3.194], [-6.387, 5.42, 3.194], [-3.832, 1.807, 3.194], [-3.832, 5.42, 3.194], [-1.273, 0.897, 4.462], [-3.838, 4.517, 4.464], [-2.557, 3.61, 4.456], [-2.551, -0.004, 4.455], [-1.275, 4.514, 4.461], [-3.831, 0.897, 4.464], [-6.389, 0.895, 4.467], [-6.385, 4.517, 4.469], [-5.112, 3.606, 4.467], [-5.111, -0.002, 4.464], [-7.661, -0.007, 4.467], [0.007, 3.61, 4.463], [-2.554, 2.7, 5.732], [-2.556, 6.309, 5.727], [-3.839, 5.414, 5.731], [-1.273, 1.798, 5.73], [-5.11, 2.698, 5.753], [-3.834, 1.796, 5.734], [-1.272, 5.411, 5.728], [0.002, 6.31, 5.752], [-5.112, 6.318, 5.752], [-7.664, 2.698, 5.746], [-6.384, 5.416, 5.74], [-6.386, 1.797, 5.74], [-2.556, 3.614, 6.971], [-2.55, -0.008, 6.971], [-3.841, 4.504, 7.001], [-3.831, 0.883, 7.007], [-1.271, 0.889, 7.006], [-1.27, 4.502, 6.998], [-5.11, -0.007, 7.028], [0.007, 3.609, 7.012], [-5.112, 3.605, 7.02], [-7.658, -0.004, 7.018], [-6.384, 4.512, 7.023], [-6.385, 0.896, 7.028], [-2.557, 6.273, 8.247], [-2.555, 2.673, 8.253], [-3.838, 5.411, 8.275], [-1.277, 1.802, 8.28], [-3.832, 1.799, 8.281], [-1.275, 5.406, 8.276], [-6.38, 1.806, 8.318], [-6.388, 5.423, 8.316], [-5.106, 6.305, 8.34], [-5.102, 2.693, 8.33], [0.0, 2.686, 8.317], [-0.009, 6.308, 8.331], [-2.553, 0.052, 9.345], [-2.56, 3.674, 9.353], [-1.338, 0.866, 9.508], [-3.769, 0.864, 9.51], [-3.779, 4.481, 9.511], [-1.334, 4.471, 9.509], [-6.39, 4.491, 9.548], [-6.386, 0.876, 9.548], [-0.043, 0.069, 9.566], [-5.071, 3.676, 9.567], [-5.064, 0.068, 9.571], [-0.038, 3.665, 9.561], [-2.558, 4.919, 11.416], [-2.547, 1.221, 11.424], [-6.391, 1.239, 11.622], [-6.382, 4.814, 11.627], [-0.615, 3.019, 11.717], [-4.5, 3.011, 11.72], [-0.588, 6.626, 11.728], [-4.526, 6.634, 11.73], [-2.557, 3.031, 13.56], [-2.557, 6.646, 13.564], [-6.389, 6.642, 13.653], [-6.39, 3.029, 13.657], [-0.638, 1.216, 13.656], [-4.473, 4.827, 13.655], [-0.64, 4.826, 13.659], [-4.476, 1.217, 13.662], [-0.647, 3.02, 15.646], [-4.472, 3.026, 15.647], [-0.655, 6.638, 15.644], [-4.463, 6.633, 15.645], [-6.39, 1.211, 15.652], [-2.562, 1.222, 15.636], [-6.395, 4.832, 15.649], [-2.557, 4.824, 15.638], [-6.39, 3.023, 17.651], [-2.558, 3.023, 17.64], [-6.39, 6.636, 17.65], [-2.558, 6.636, 17.641], [-0.642, 1.216, 17.648], [-4.474, 1.216, 17.645], [-0.642, 4.83, 17.644], [-4.475, 4.83, 17.649], [-0.64, 3.026, 19.646], [-4.48, 3.019, 19.646], [-0.632, 6.632, 19.647], [-4.488, 6.639, 19.648], [-6.397, 1.222, 19.656], [-2.557, 1.212, 19.641], [-6.39, 4.825, 19.655], [-2.564, 4.832, 19.643]]}, "structure_relaxed_in_r2scan": {"lattice_angstrom": [[0.0, 7.227, 0.0], [-7.665, 0.0, 0.0], [-0.018, -1.832, 35.29]], "species": ["Rh", "Rh", "Rh", "Rh", "Rh", "Rh", "Rh", "Rh", "Rh", "Rh", "Rh", "Rh", "Nb", "Nb", "Nb", "Nb", "B", "B", "B", "B", "N", "N", "N", "N", "N", "N", "B", "B", "N", "N", "N", "N", "B", "B", "B", "B", "B", "B", "N", "N", "N", "B", "N", "B", "B", "B", "N", "N", "N", "N", "B", "B", "B", "B", "N", "N", "N", "N", "B", "B", "B", "B", "N", "N", "B", "B", "B", "B", "N", "N", "N", "N", "B", "N", "B", "N", "N", "N", "N", "N", "N", "N", "B", "B", "B", "B", "B", "B", "N", "N", "N", "N", "N", "N", "B", "B", "B", "B", "B", "B", "N", "N", "N", "N", "N", "N", "B", "B", "B", "B", "B", "B", "N", "N", "N", "N", "N", "N", "B", "B", "B", "B", "B", "B", "N", "N", "N", "N", "N", "N", "B", "B", "B", "B", "B", "B", "N", "N", "N", "N", "N", "N", "B", "B", "B", "B", "B", "B", "N", "N", "B", "B", "N", "N", "N", "N", "B", "B", "B", "B", "N", "N", "B", "B", "N", "B", "B", "N", "N", "N", "B", "B", "B", "B", "N", "N", "N", "N", "B", "B", "B", "B", "N", "N", "N", "N", "B", "B", "B", "B", "B", "B", "N", "N", "N", "N", "B", "B", "N", "N", "N", "N", "N", "N", "B", "B", "B", "B", "Nb", "Nb", "Nb", "Nb", "Rh", "Rh", "Rh", "Rh", "Rh", "Rh", "Rh", "Rh", "Rh", "Rh", "Rh", "Rh", "Rh", "Rh", "Rh", "Rh", "Nb", "Nb", "Nb", "Nb", "Rh", "Rh", "Rh", "Rh", "Rh", "Rh", "Rh", "Rh", "Rh", "Rh", "Rh", "Rh", "Nb", "Nb", "Nb", "Nb"], "cartesian_positions_angstrom": [[-0.627, 3.161, -13.64], [-4.464, 6.773, -13.644], [-4.468, 3.162, -13.61], [-0.622, 6.776, -13.604], [-2.546, 4.986, -13.628], [-2.542, 1.372, -13.625], [-6.376, 1.357, -13.615], [-6.379, 4.97, -13.617], [-0.622, 1.355, -11.683], [-4.465, 1.311, -11.701], [-0.62, 4.924, -11.692], [-4.471, 4.966, -11.691], [-2.528, 6.772, -11.604], [-2.57, 3.164, -11.603], [-6.337, 3.178, -11.454], [-6.406, 6.798, -11.455], [-1.251, 5.484, -9.579], [-3.847, 5.482, -9.57], [-1.263, 1.869, -9.566], [-3.86, 1.872, -9.584], [-2.557, 2.697, -9.543], [-2.551, 6.311, -9.543], [-5.162, 6.282, -9.528], [-7.607, 6.296, -9.515], [-7.612, 2.667, -9.531], [-5.168, 2.684, -9.51], [-6.388, 5.504, -9.338], [-6.386, 1.89, -9.337], [-3.839, 0.897, -8.338], [-1.274, 0.898, -8.332], [-3.835, 4.513, -8.33], [-1.271, 4.509, -8.336], [-2.556, 0.014, -8.333], [-2.555, 3.627, -8.334], [-0.004, 0.01, -8.299], [-5.104, 0.008, -8.305], [-5.102, 3.622, -8.297], [-7.671, 3.621, -8.305], [-6.386, 4.482, -8.274], [-6.386, 0.872, -8.269], [-2.552, 2.712, -7.034], [-1.279, 1.808, -7.032], [-2.555, 6.326, -7.033], [-3.831, 5.425, -7.032], [-3.826, 1.808, -7.034], [-1.28, 5.424, -7.036], [-5.102, 2.709, -7.009], [-0.001, 6.323, -7.012], [-5.112, 6.32, -7.017], [-0.002, 2.708, -7.016], [-6.39, 5.422, -6.989], [-6.384, 1.815, -6.987], [-2.554, -0.002, -5.755], [-2.554, 3.606, -5.753], [-1.278, 0.901, -5.75], [-1.281, 4.515, -5.756], [-3.827, 4.513, -5.754], [-3.831, 0.901, -5.751], [-5.102, 3.612, -5.74], [-5.102, -0.005, -5.743], [-0.006, -0.003, -5.741], [-7.673, 3.612, -5.742], [-6.389, 4.511, -5.736], [-6.386, 0.897, -5.739], [-1.281, 5.418, -4.474], [-1.278, 1.807, -4.472], [-3.831, 1.807, -4.472], [-3.829, 5.418, -4.474], [-2.555, 6.324, -4.472], [-0.002, 6.322, -4.465], [-5.107, 6.322, -4.466], [-2.554, 2.708, -4.469], [-6.387, 5.42, -4.465], [0.002, 2.708, -4.467], [-6.386, 1.804, -4.466], [-5.11, 2.709, -4.466], [-1.278, 4.517, -3.194], [-1.278, 0.903, -3.194], [-6.387, 4.517, -3.194], [-6.387, 0.903, -3.194], [-3.832, 4.517, -3.194], [-3.832, 0.903, -3.194], [0.0, 0.0, -3.194], [0.0, 3.613, -3.194], [-5.11, 0.0, -3.194], [-5.11, 3.613, -3.194], [-2.555, 0.0, -3.194], [-2.555, 3.613, -3.194], [0.0, 6.323, -1.916], [0.0, 2.71, -1.916], [-5.11, 6.323, -1.916], [-5.11, 2.71, -1.916], [-2.555, 6.323, -1.916], [-2.555, 2.71, -1.916], [-6.387, 1.807, -1.916], [-6.387, 5.42, -1.916], [-3.832, 1.807, -1.916], [-3.832, 5.42, -1.916], [-1.278, 1.807, -1.916], [-1.278, 5.42, -1.916], [-6.387, 0.903, -0.639], [-6.387, 4.517, -0.639], [-3.832, 0.903, -0.639], [-3.832, 4.517, -0.639], [-1.278, 0.903, -0.639], [-1.278, 4.517, -0.639], [-5.11, 3.613, -0.639], [-5.11, 7.227, -0.639], [-2.555, 3.613, -0.639], [-2.555, 7.227, -0.639], [0.0, 3.613, -0.639], [0.0, 7.227, -0.639], [-5.11, 2.71, 0.639], [-5.11, 6.323, 0.639], [-2.555, 2.71, 0.639], [-2.555, 6.323, 0.639], [-7.665, 2.71, 0.639], [-7.665, 6.323, 0.639], [-3.832, 5.42, 0.639], [-3.832, 1.807, 0.639], [-1.278, 5.42, 0.639], [-1.278, 1.807, 0.639], [-6.387, 5.42, 0.639], [-6.387, 1.807, 0.639], [-3.832, 4.517, 1.916], [-3.832, 0.903, 1.916], [-1.278, 4.517, 1.916], [-1.278, 0.903, 1.916], [-6.387, 4.517, 1.916], [-6.387, 0.903, 1.916], [-2.555, 0.0, 1.916], [-2.555, 3.613, 1.916], [0.0, 0.0, 1.916], [0.0, 3.613, 1.916], [-5.11, 0.0, 1.916], [-5.11, 3.613, 1.916], [-2.555, 6.323, 3.194], [-2.555, 2.71, 3.194], [0.0, 6.323, 3.194], [0.0, 2.71, 3.194], [-5.11, 6.323, 3.194], [-5.11, 2.71, 3.194], [-1.278, 1.807, 3.194], [-1.278, 5.42, 3.194], [-6.387, 1.807, 3.194], [-6.387, 5.42, 3.194], [-3.832, 1.807, 3.194], [-3.832, 5.42, 3.194], [-1.278, 0.903, 4.467], [-3.835, 4.515, 4.465], [-2.555, 3.614, 4.463], [-2.554, -0.001, 4.466], [-1.276, 4.517, 4.467], [-3.831, 0.903, 4.467], [-6.385, 0.904, 4.473], [-6.39, 4.519, 4.473], [-5.116, 3.614, 4.472], [-5.11, 0.0, 4.472], [-7.662, 0.002, 4.471], [0.002, 3.612, 4.472], [-2.553, 2.709, 5.736], [-2.555, 6.318, 5.739], [-3.84, 5.418, 5.74], [-1.271, 1.805, 5.743], [-5.107, 2.709, 5.752], [-3.835, 1.804, 5.743], [-1.269, 5.421, 5.741], [0.005, 6.323, 5.752], [-5.112, 6.322, 5.753], [-7.663, 2.709, 5.753], [-6.386, 5.417, 5.756], [-6.385, 1.808, 5.753], [-2.554, 3.621, 6.987], [-2.552, 0.008, 6.987], [-3.836, 4.514, 7.009], [-3.833, 0.902, 7.015], [-1.271, 0.901, 7.012], [-1.274, 4.518, 7.013], [-5.11, 0.003, 7.035], [0.002, 3.616, 7.034], [-5.116, 3.618, 7.034], [-7.656, 0.005, 7.034], [-6.391, 4.521, 7.037], [-6.382, 0.908, 7.03], [-2.555, 6.291, 8.269], [-2.555, 2.679, 8.27], [-3.838, 5.428, 8.297], [-1.272, 1.817, 8.298], [-3.839, 1.817, 8.303], [-1.272, 5.429, 8.304], [-6.385, 1.82, 8.333], [-6.387, 5.437, 8.337], [-5.104, 6.318, 8.336], [-5.105, 2.706, 8.335], [-0.002, 2.703, 8.334], [-0.007, 6.318, 8.335], [-2.555, 0.086, 9.332], [-2.556, 3.7, 9.333], [-1.335, 0.875, 9.515], [-3.778, 0.868, 9.521], [-3.776, 4.488, 9.514], [-1.332, 4.478, 9.526], [-6.386, 4.504, 9.545], [-6.39, 0.891, 9.544], [-0.025, 0.065, 9.579], [-5.085, 3.678, 9.581], [-5.091, 0.065, 9.576], [-0.018, 3.676, 9.571], [-2.586, 4.972, 11.457], [-2.548, 1.353, 11.455], [-6.403, 1.334, 11.606], [-6.382, 4.944, 11.607], [-0.656, 3.132, 11.69], [-4.471, 3.107, 11.7], [-0.65, 6.722, 11.696], [-4.474, 6.745, 11.699], [-2.563, 3.139, 13.622], [-2.561, 6.753, 13.619], [-6.394, 6.768, 13.632], [-6.396, 3.155, 13.632], [-0.651, 1.332, 13.616], [-4.472, 4.944, 13.621], [-0.649, 4.944, 13.638], [-4.475, 1.33, 13.641], [-0.647, 3.137, 15.655], [-4.478, 3.147, 15.657], [-0.648, 6.76, 15.655], [-4.478, 6.75, 15.656], [-6.39, 1.332, 15.633], [-2.566, 1.334, 15.623], [-6.4, 4.946, 15.633], [-2.558, 4.947, 15.622], [-6.395, 3.141, 17.659], [-2.562, 3.141, 17.636], [-6.395, 6.754, 17.658], [-2.563, 6.754, 17.637], [-0.646, 1.332, 17.651], [-4.479, 1.333, 17.644], [-0.646, 4.946, 17.644], [-4.479, 4.946, 17.651], [-0.646, 3.149, 19.641], [-4.479, 3.134, 19.638], [-0.645, 6.748, 19.641], [-4.48, 6.762, 19.639], [-6.401, 1.334, 19.672], [-2.556, 1.331, 19.66], [-6.389, 4.946, 19.671], [-2.568, 4.946, 19.662]]}}, {"contact_face": "(100)", "contact_strains_percent": [-0.9, -6.5], "area_angstrom2": 55.4, "formula": "B96N96Nb16Rh40", "electron_barrier_eV": 2.87, "hole_barrier_eV": 2.92, "interface_energy_J_per_m2": 3.73, "k_mesh": [6, 4, 1], "largest_force_eV_per_angstrom": 0.157, "relaxation_settled": true, "thickest_mixed_layer_angstrom": 0.0, "contact_atoms": 56, "contact_atoms_over_3.6_angstrom_from_the_semiconductors": 40, "structure_from_the_learned_potential": {"lattice_angstrom": [[5.11, 0.0, 0.0], [0.0, 10.84, 0.0], [1.273, -1.779, 35.06]], "species": ["Rh", "Rh", "Rh", "Rh", "Rh", "Rh", "Rh", "Rh", "Nb", "Nb", "Nb", "Nb", "Rh", "Rh", "Rh", "Rh", "N", "N", "N", "B", "B", "B", "N", "N", "B", "N", "B", "B", "N", "B", "N", "N", "N", "B", "B", "N", "N", "B", "B", "B", "N", "N", "N", "N", "N", "B", "B", "N", "B", "B", "B", "B", "B", "B", "B", "N", "N", "B", "B", "N", "B", "N", "N", "N", "B", "B", "B", "N", "N", "N", "N", "B", "B", "N", "N", "B", "N", "N", "N", "N", "N", "N", "B", "B", "B", "B", "B", "B", "N", "N", "N", "N", "N", "N", "B", "B", "B", "B", "B", "B", "N", "N", "N", "N", "N", "N", "B", "B", "B", "B", "B", "B", "N", "N", "N", "N", "N", "N", "B", "B", "B", "B", "B", "B", "N", "N", "N", "N", "N", "N", "B", "B", "B", "B", "B", "B", "N", "N", "N", "N", "N", "N", "B", "B", "B", "B", "B", "B", "N", "N", "B", "N", "N", "B", "B", "N", "B", "B", "N", "B", "N", "N", "B", "B", "B", "B", "N", "N", "N", "B", "B", "N", "N", "B", "B", "B", "B", "B", "B", "N", "N", "N", "N", "N", "B", "B", "B", "N", "N", "B", "B", "N", "N", "N", "N", "B", "B", "B", "N", "N", "B", "B", "N", "B", "B", "N", "N", "N", "Rh", "Rh", "Rh", "Nb", "Rh", "Nb", "Nb", "Nb", "Rh", "Rh", "Rh", "Rh", "Rh", "Rh", "Rh", "Rh", "Nb", "Nb", "Nb", "Nb", "Rh", "Rh", "Rh", "Rh", "Rh", "Rh", "Rh", "Rh", "Rh", "Rh", "Rh", "Rh", "Nb", "Nb", "Nb", "Nb", "Rh", "Rh", "Rh", "Rh"], "cartesian_positions_angstrom": [[3.833, 4.785, -13.545], [1.278, 4.791, -13.548], [1.281, 7.5, -13.525], [3.831, 7.5, -13.525], [3.832, 2.052, -13.509], [1.283, 2.054, -13.509], [1.28, 10.229, -13.44], [3.832, 10.225, -13.44], [5.109, 8.727, -11.664], [2.556, 6.313, -11.623], [5.111, 3.221, -11.614], [2.556, 0.936, -11.497], [2.55, 3.62, -11.509], [5.109, 5.854, -11.468], [2.551, 8.921, -11.448], [5.109, 0.531, -11.264], [2.562, 2.558, -9.637], [-0.002, 9.891, -9.62], [2.554, 9.958, -9.555], [3.896, 1.791, -9.528], [1.224, 1.793, -9.525], [1.315, 9.111, -9.506], [5.113, 2.691, -9.51], [2.559, 6.267, -9.5], [3.794, 9.111, -9.505], [5.11, 6.274, -9.445], [1.268, 5.492, -9.433], [3.847, 5.486, -9.435], [1.293, 4.458, -8.318], [2.556, 3.556, -8.325], [1.286, 8.122, -8.315], [3.826, 4.45, -8.316], [3.828, 8.126, -8.311], [5.11, 7.26, -8.293], [2.561, 7.236, -8.288], [3.846, 0.864, -8.289], [1.265, 0.866, -8.285], [5.113, -0.023, -8.278], [5.118, 3.588, -8.279], [2.555, 0.016, -8.278], [5.115, 6.32, -7.019], [2.554, 2.676, -7.038], [5.112, 9.914, -7.016], [2.558, 9.929, -7.015], [2.557, 6.316, -7.016], [1.284, 5.408, -7.002], [3.841, 1.789, -6.998], [5.109, 2.694, -6.997], [1.286, 9.022, -7.003], [1.269, 1.79, -6.997], [3.834, 5.409, -7.004], [3.832, 9.023, -7.0], [0.004, 7.223, -5.73], [2.556, 7.213, -5.728], [2.554, 3.599, -5.748], [3.832, 4.499, -5.752], [1.282, 4.508, -5.749], [5.117, 3.605, -5.729], [2.56, -0.001, -5.729], [1.285, 8.118, -5.745], [5.109, -0.006, -5.729], [3.829, 8.118, -5.743], [3.836, 0.898, -5.735], [1.276, 0.894, -5.737], [1.281, 9.031, -4.464], [1.28, 5.415, -4.462], [3.839, 5.412, -4.466], [2.557, 9.936, -4.467], [5.112, 9.933, -4.466], [2.559, 6.314, -4.461], [2.555, 2.711, -4.472], [3.834, 9.031, -4.461], [3.833, 1.808, -4.456], [5.111, 2.708, -4.463], [0.003, 6.319, -4.466], [1.28, 1.807, -4.458], [3.832, 4.517, -3.194], [3.832, 8.13, -3.194], [3.832, 0.903, -3.194], [1.278, 4.517, -3.194], [1.278, 8.13, -3.194], [1.278, 0.903, -3.194], [0.0, 7.227, -3.194], [0.0, 0.0, -3.194], [0.0, 3.613, -3.194], [2.555, 7.227, -3.194], [2.555, 0.0, -3.194], [2.555, 3.613, -3.194], [0.0, 6.323, -1.916], [0.0, 9.936, -1.916], [0.0, 2.71, -1.916], [2.555, 6.323, -1.916], [2.555, 9.936, -1.916], [2.555, 2.71, -1.916], [1.278, 9.033, -1.916], [1.278, 1.807, -1.916], [1.278, 5.42, -1.916], [3.832, 9.033, -1.916], [3.832, 1.807, -1.916], [3.832, 5.42, -1.916], [1.278, 8.13, -0.639], [1.278, 0.903, -0.639], [1.278, 4.517, -0.639], [3.832, 8.13, -0.639], [3.832, 0.903, -0.639], [3.832, 4.517, -0.639], [2.555, 0.0, -0.639], [2.555, 3.613, -0.639], [2.555, 7.227, -0.639], [5.11, 0.0, -0.639], [5.11, 3.613, -0.639], [5.11, 7.227, -0.639], [2.555, 9.936, 0.639], [2.555, 2.71, 0.639], [2.555, 6.323, 0.639], [0.0, 9.936, 0.639], [0.0, 2.71, 0.639], [0.0, 6.323, 0.639], [3.832, 1.807, 0.639], [3.832, 5.42, 0.639], [3.832, 9.033, 0.639], [1.278, 1.807, 0.639], [1.278, 5.42, 0.639], [1.278, 9.033, 0.639], [3.832, 0.903, 1.916], [3.832, 4.517, 1.916], [3.832, 8.13, 1.916], [1.278, 0.903, 1.916], [1.278, 4.517, 1.916], [1.278, 8.13, 1.916], [0.0, 3.613, 1.916], [0.0, 7.227, 1.916], [0.0, 0.0, 1.916], [2.555, 3.613, 1.916], [2.555, 7.227, 1.916], [2.555, 0.0, 1.916], [0.0, 2.71, 3.194], [0.0, 6.323, 3.194], [0.0, 9.936, 3.194], [2.555, 2.71, 3.194], [2.555, 6.323, 3.194], [2.555, 9.936, 3.194], [1.278, 5.42, 3.194], [1.278, 9.033, 3.194], [1.278, 1.807, 3.194], [3.832, 5.42, 3.194], [3.832, 9.033, 3.194], [3.832, 1.807, 3.194], [1.279, 8.13, 4.469], [1.276, 0.905, 4.466], [0.002, 7.229, 4.46], [3.833, 4.515, 4.466], [3.834, 0.9, 4.471], [5.113, -0.002, 4.462], [2.557, 3.612, 4.46], [1.28, 4.517, 4.469], [5.112, 3.614, 4.46], [2.554, 0.002, 4.457], [3.832, 8.13, 4.468], [2.556, 7.228, 4.461], [0.002, 9.931, 5.741], [2.554, 9.933, 5.737], [1.278, 9.032, 5.732], [3.835, 9.037, 5.728], [1.28, 1.811, 5.726], [3.829, 5.418, 5.729], [5.106, 6.316, 5.741], [2.557, 2.709, 5.749], [2.554, 6.321, 5.747], [3.834, 1.808, 5.735], [1.278, 5.418, 5.733], [5.11, 2.71, 5.75], [1.287, 0.903, 6.995], [0.014, 0.001, 6.99], [2.554, -0.006, 6.995], [2.561, 7.233, 7.001], [5.108, 7.228, 6.994], [2.56, 3.608, 7.004], [5.108, 3.614, 7.004], [3.831, 4.516, 7.012], [1.275, 8.116, 7.019], [3.837, 8.13, 7.013], [1.281, 4.516, 7.021], [3.835, 0.887, 7.027], [1.284, 1.8, 8.277], [1.282, 9.028, 8.274], [3.836, 9.067, 8.271], [0.016, 9.917, 8.28], [2.546, 9.914, 8.285], [1.28, 5.465, 8.288], [3.835, 5.439, 8.281], [5.107, 2.665, 8.316], [2.564, 6.329, 8.308], [5.105, 6.329, 8.303], [2.571, 2.663, 8.32], [3.841, 1.77, 8.316], [0.014, 3.697, 9.433], [2.545, 3.696, 9.434], [1.28, 4.479, 9.439], [3.834, 4.475, 9.494], [5.078, 7.322, 9.494], [2.598, 7.323, 9.496], [1.275, 0.905, 9.507], [0.057, 0.004, 9.522], [2.495, 0.004, 9.521], [3.838, 8.166, 9.544], [1.283, 8.102, 9.615], [3.831, 0.774, 9.633], [1.28, 9.581, 11.255], [3.834, 7.145, 11.441], [1.278, 4.07, 11.464], [3.836, 10.005, 11.501], [3.83, 1.847, 11.497], [1.275, 1.437, 11.614], [3.833, 4.537, 11.622], [1.279, 6.948, 11.664], [5.107, 8.45, 13.436], [2.555, 8.447, 13.434], [2.556, 0.271, 13.508], [5.106, 5.724, 13.52], [2.556, 5.719, 13.524], [5.104, 0.276, 13.512], [2.553, 3.007, 13.541], [5.108, 3.008, 13.543], [1.276, 7.12, 15.527], [3.83, 4.323, 15.563], [1.276, 1.692, 15.542], [3.831, 9.744, 15.58], [3.831, 7.07, 15.5], [1.275, 4.395, 15.527], [3.83, 1.612, 15.517], [1.276, 9.791, 15.496], [2.55, 8.425, 17.528], [5.108, 5.73, 17.526], [2.552, 3.002, 17.528], [5.11, 0.288, 17.528], [2.552, 5.729, 17.529], [5.107, 3.0, 17.529], [2.55, 0.287, 17.53], [5.11, 8.423, 17.53], [1.275, 7.119, 19.531], [3.828, 4.325, 19.494], [1.274, 1.691, 19.515], [3.83, 9.745, 19.478], [3.83, 7.071, 19.556], [1.273, 4.395, 19.529], [3.83, 1.612, 19.54], [1.275, 9.791, 19.562]]}, "structure_relaxed_in_r2scan": {"lattice_angstrom": [[5.11, 0.0, 0.0], [0.0, 10.84, 0.0], [1.277, -1.801, 35.06]], "species": ["Rh", "Rh", "Rh", "Rh", "Rh", "Rh", "Rh", "Rh", "Nb", "Nb", "Nb", "Nb", "Rh", "Rh", "Rh", "Rh", "N", "N", "N", "B", "B", "B", "N", "N", "B", "N", "B", "B", "N", "B", "N", "N", "N", "B", "B", "N", "N", "B", "B", "B", "N", "N", "N", "N", "N", "B", "B", "N", "B", "B", "B", "B", "B", "B", "B", "N", "N", "B", "B", "N", "B", "N", "N", "N", "B", "B", "B", "N", "N", "N", "N", "B", "B", "N", "N", "B", "N", "N", "N", "N", "N", "N", "B", "B", "B", "B", "B", "B", "N", "N", "N", "N", "N", "N", "B", "B", "B", "B", "B", "B", "N", "N", "N", "N", "N", "N", "B", "B", "B", "B", "B", "B", "N", "N", "N", "N", "N", "N", "B", "B", "B", "B", "B", "B", "N", "N", "N", "N", "N", "N", "B", "B", "B", "B", "B", "B", "N", "N", "N", "N", "N", "N", "B", "B", "B", "B", "B", "B", "N", "N", "B", "N", "N", "B", "B", "N", "B", "B", "N", "B", "N", "N", "B", "B", "B", "B", "N", "N", "N", "B", "B", "N", "N", "B", "B", "B", "B", "B", "B", "N", "N", "N", "N", "N", "B", "B", "B", "N", "N", "B", "B", "N", "N", "N", "N", "B", "B", "B", "N", "N", "B", "B", "N", "B", "B", "N", "N", "N", "Rh", "Rh", "Rh", "Nb", "Rh", "Nb", "Nb", "Nb", "Rh", "Rh", "Rh", "Rh", "Rh", "Rh", "Rh", "Rh", "Nb", "Nb", "Nb", "Nb", "Rh", "Rh", "Rh", "Rh", "Rh", "Rh", "Rh", "Rh", "Rh", "Rh", "Rh", "Rh", "Nb", "Nb", "Nb", "Nb", "Rh", "Rh", "Rh", "Rh"], "cartesian_positions_angstrom": [[3.829, 4.801, -13.539], [1.282, 4.8, -13.54], [1.278, 7.523, -13.508], [3.832, 7.523, -13.508], [3.83, 2.07, -13.465], [1.28, 2.07, -13.466], [1.28, 10.245, -13.45], [3.83, 10.245, -13.45], [5.11, 8.794, -11.679], [2.555, 6.286, -11.6], [5.11, 3.341, -11.603], [2.555, 0.873, -11.524], [2.555, 3.616, -11.462], [5.11, 5.976, -11.466], [2.555, 8.912, -11.443], [5.11, 0.612, -11.281], [2.555, 2.6, -9.603], [0.0, 9.902, -9.634], [2.555, 9.99, -9.56], [3.895, 1.829, -9.55], [1.216, 1.829, -9.55], [1.326, 9.126, -9.519], [5.11, 2.736, -9.511], [2.555, 6.278, -9.492], [3.784, 9.127, -9.519], [5.11, 6.284, -9.439], [1.265, 5.49, -9.449], [3.845, 5.49, -9.449], [1.286, 4.477, -8.31], [2.555, 3.576, -8.329], [1.286, 8.15, -8.317], [3.824, 4.476, -8.311], [3.824, 8.15, -8.318], [5.11, 7.277, -8.312], [2.555, 7.25, -8.311], [3.85, 0.891, -8.298], [1.26, 0.89, -8.298], [5.109, -0.002, -8.3], [5.11, 3.614, -8.294], [2.555, 0.047, -8.301], [5.108, 6.327, -7.022], [2.554, 2.691, -7.03], [5.111, 9.929, -7.03], [2.554, 9.945, -7.026], [2.555, 6.326, -7.022], [1.281, 5.419, -7.019], [3.839, 1.802, -7.014], [5.11, 2.704, -7.008], [1.282, 9.04, -7.018], [1.27, 1.8, -7.015], [3.828, 5.417, -7.018], [3.827, 9.042, -7.021], [-0.001, 7.225, -5.748], [2.555, 7.225, -5.748], [2.555, 3.608, -5.753], [3.831, 4.514, -5.744], [1.278, 4.513, -5.747], [5.109, 3.609, -5.747], [2.554, -0.001, -5.744], [1.278, 8.129, -5.746], [5.11, -0.003, -5.746], [3.831, 8.13, -5.749], [3.833, 0.897, -5.739], [1.277, 0.897, -5.74], [1.277, 9.034, -4.469], [1.279, 5.42, -4.47], [3.831, 5.422, -4.469], [2.555, 9.936, -4.469], [5.109, 9.935, -4.47], [2.554, 6.325, -4.469], [2.555, 2.709, -4.472], [3.832, 9.032, -4.471], [3.833, 1.807, -4.468], [5.11, 2.712, -4.466], [0.001, 6.323, -4.469], [1.277, 1.807, -4.469], [3.832, 4.517, -3.194], [3.832, 8.13, -3.194], [3.832, 0.903, -3.194], [1.278, 4.517, -3.194], [1.278, 8.13, -3.194], [1.278, 0.903, -3.194], [0.0, 7.227, -3.194], [0.0, 0.0, -3.194], [0.0, 3.613, -3.194], [2.555, 7.227, -3.194], [2.555, 0.0, -3.194], [2.555, 3.613, -3.194], [0.0, 6.323, -1.916], [0.0, 9.936, -1.916], [0.0, 2.71, -1.916], [2.555, 6.323, -1.916], [2.555, 9.936, -1.916], [2.555, 2.71, -1.916], [1.278, 9.033, -1.916], [1.278, 1.807, -1.916], [1.278, 5.42, -1.916], [3.832, 9.033, -1.916], [3.832, 1.807, -1.916], [3.832, 5.42, -1.916], [1.278, 8.13, -0.639], [1.278, 0.903, -0.639], [1.278, 4.517, -0.639], [3.832, 8.13, -0.639], [3.832, 0.903, -0.639], [3.832, 4.517, -0.639], [2.555, 0.0, -0.639], [2.555, 3.613, -0.639], [2.555, 7.227, -0.639], [5.11, 0.0, -0.639], [5.11, 3.613, -0.639], [5.11, 7.227, -0.639], [2.555, 9.936, 0.639], [2.555, 2.71, 0.639], [2.555, 6.323, 0.639], [0.0, 9.936, 0.639], [0.0, 2.71, 0.639], [0.0, 6.323, 0.639], [3.832, 1.807, 0.639], [3.832, 5.42, 0.639], [3.832, 9.033, 0.639], [1.278, 1.807, 0.639], [1.278, 5.42, 0.639], [1.278, 9.033, 0.639], [3.832, 0.903, 1.916], [3.832, 4.517, 1.916], [3.832, 8.13, 1.916], [1.278, 0.903, 1.916], [1.278, 4.517, 1.916], [1.278, 8.13, 1.916], [0.0, 3.613, 1.916], [0.0, 7.227, 1.916], [0.0, 0.0, 1.916], [2.555, 3.613, 1.916], [2.555, 7.227, 1.916], [2.555, 0.0, 1.916], [0.0, 2.71, 3.194], [0.0, 6.323, 3.194], [0.0, 9.936, 3.194], [2.555, 2.71, 3.194], [2.555, 6.323, 3.194], [2.555, 9.936, 3.194], [1.278, 5.42, 3.194], [1.278, 9.033, 3.194], [1.278, 1.807, 3.194], [3.832, 5.42, 3.194], [3.832, 9.033, 3.194], [3.832, 1.807, 3.194], [1.279, 8.128, 4.47], [1.275, 0.904, 4.466], [-0.0, 7.228, 4.469], [3.832, 4.518, 4.469], [3.833, 0.902, 4.472], [5.11, -0.002, 4.47], [2.557, 3.613, 4.47], [1.278, 4.516, 4.468], [5.109, 3.614, 4.47], [2.554, 0.002, 4.467], [3.831, 8.13, 4.469], [2.555, 7.225, 4.471], [0.0, 9.932, 5.744], [2.553, 9.933, 5.739], [1.277, 9.031, 5.745], [3.831, 9.034, 5.744], [1.277, 1.802, 5.746], [3.833, 5.42, 5.747], [5.11, 6.324, 5.746], [2.556, 2.706, 5.748], [2.555, 6.322, 5.749], [3.833, 1.802, 5.753], [1.277, 5.417, 5.747], [5.11, 2.707, 5.746], [1.278, 0.899, 7.009], [0.007, -0.002, 7.017], [2.548, -0.005, 7.014], [2.56, 7.237, 7.019], [5.104, 7.234, 7.019], [2.559, 3.613, 7.019], [5.105, 3.614, 7.017], [3.832, 4.521, 7.021], [1.276, 8.123, 7.028], [3.833, 8.14, 7.025], [1.278, 4.521, 7.022], [3.832, 0.886, 7.031], [1.276, 1.809, 8.294], [1.278, 9.032, 8.3], [3.832, 9.081, 8.301], [0.018, 9.924, 8.298], [2.537, 9.925, 8.298], [1.277, 5.47, 8.312], [3.831, 5.444, 8.311], [5.101, 2.672, 8.309], [2.563, 6.344, 8.317], [5.101, 6.343, 8.318], [2.563, 2.67, 8.31], [3.832, 1.77, 8.33], [0.012, 3.684, 9.449], [2.543, 3.683, 9.449], [1.278, 4.478, 9.439], [3.832, 4.472, 9.492], [5.062, 7.32, 9.518], [2.604, 7.32, 9.518], [1.278, 0.93, 9.511], [0.063, 0.023, 9.55], [2.493, 0.023, 9.551], [3.833, 8.183, 9.558], [1.277, 8.096, 9.633], [3.833, 0.794, 9.604], [1.279, 9.648, 11.279], [3.832, 7.111, 11.443], [1.278, 4.174, 11.466], [3.834, 9.915, 11.525], [3.832, 1.816, 11.461], [1.277, 1.538, 11.603], [3.833, 4.485, 11.6], [1.278, 6.993, 11.68], [5.108, 8.445, 13.449], [2.557, 8.444, 13.45], [2.557, 0.268, 13.464], [5.109, 5.722, 13.508], [2.556, 5.721, 13.508], [5.107, 0.27, 13.468], [2.558, 3.0, 13.54], [5.106, 3.0, 13.54], [1.278, 7.102, 15.546], [3.832, 4.324, 15.567], [1.277, 1.684, 15.537], [3.832, 9.751, 15.58], [3.832, 7.069, 15.497], [1.277, 4.384, 15.524], [3.832, 1.607, 15.51], [1.278, 9.796, 15.48], [2.552, 8.428, 17.53], [5.109, 5.728, 17.53], [2.554, 2.997, 17.53], [5.113, 0.283, 17.53], [2.556, 5.728, 17.53], [5.11, 2.997, 17.53], [2.551, 0.283, 17.53], [5.112, 8.428, 17.53], [1.277, 7.101, 19.513], [3.832, 4.325, 19.493], [1.278, 1.684, 19.523], [3.832, 9.752, 19.48], [3.832, 7.07, 19.562], [1.277, 4.383, 19.536], [3.832, 1.607, 19.55], [1.277, 9.796, 19.58]]}}], "notes_on_the_results": {"notes": ["the search could add or remove atoms at the chemical potentials given, as if from a reservoir, and the interface energy includes what that gained; had the two crystals been their only source, with pure elements left over, the same cells would give 4.25 J/m², or less if those elements reacted in turn"]}, "run_times": ["structure search with the learned potential PET-MAD, 4 runs (156 to 248 atoms): 798 to 1,244 s each on 16 vCPUs (AMD EPYC).", "r²SCAN relaxation in our DFT code, 2 runs (248 atoms): 811 to 1,540 s each on 16 vCPUs (Intel Xeon).", "r²SCAN single point in our DFT code (248 atoms): 2,036 s on 16 vCPUs (Intel Xeon).", "r²SCAN single point in our DFT code (248 atoms): 1,048 s on 16 vCPUs (Intel Xeon)."]}